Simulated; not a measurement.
{"formula": "Y6Co2Te", "space_group": "Immm", "property": "electric field gradients and quadrupole couplings", "method": {"name": "r²SCAN", "program": "dft", "known_error": "In our tests on 74 crystals, none a known magnet or with a U, 83 quadrupole couplings lay typically 10% from the measured ones, but small ones can be far off, and in four salts with nearly degenerate d orbitals Fe's Mössbauer splittings were mostly 1.6 to 3 times too large."}, "notes": ["The gradients are for atoms at rest. Vzz is the tensor's principal value of largest size. A coupling is the size of eQVzz/h, for the isotope's tabulated quadrupole moment Q (Stone, IAEA, INDC(NDS)-0833, 2021). A site's number counts its element's sites in the structure's order.", "Spin–orbit coupling is left out, which can move the gradients at and beside Te. In our tests it moved some heavy elements' by next to nothing, and Bi's in Bi₂Se₃ by over half.", "The gradients are those of the magnetic state, whose order, uneven filling of the orbitals or slight distortion can give a site a gradient or an asymmetry that the structure's symmetry forbids. Where it makes a site's atoms differ, the largest is given. An NQR line leaves out the hyperfine field of that order, which would split it.", "The remaining notes are on the crystal's structure and ground state.", "r²SCAN can give a metal moments that are too large, or that the real one lacks, and can choose the wrong order."], "caution": "Some of these results are doubtful; see the notes after them.", "values": {"sites": {"Y1": {"Vzz_1e21_V_per_m2": -1.77, "asymmetry": 0.93}, "Y2": {"Vzz_1e21_V_per_m2": 5.08, "asymmetry": 0.02}, "Y3": {"Vzz_1e21_V_per_m2": -12.9, "asymmetry": 0.79}, "Co1": {"Vzz_1e21_V_per_m2": -4.86, "asymmetry": 0.1, "Vzz_axis": "along a", "isotope": "59Co", "quadrupole_coupling_size_MHz": 49.3, "highest_NQR_line_MHz": 10.6}, "Co2": {"Vzz_1e21_V_per_m2": -3.73, "asymmetry": 0.82, "Vzz_axis": "along b", "isotope": "59Co", "quadrupole_coupling_size_MHz": 37.9, "highest_NQR_line_MHz": 7.55}, "Te1": {"Vzz_1e21_V_per_m2": 2.35, "asymmetry": 0.75}, "Te2": {"Vzz_1e21_V_per_m2": -8.19, "asymmetry": 0.2}}}, "structure": {"cell": {"a": 9.448, "b": 9.712, "c": 10.186}, "sites": [["Y", "8l", 0, 0.2975, 0.2326], ["Y", "8m", 0.1783, 0, 0.1732], ["Y", "8n", 0.2855, 0.3192, 0], ["Co", "4g", 0, 0.1619, 0], ["Co", "4i", 0, 0, 0.391], ["Te", "2b", 0, 0.5, 0.5], ["Te", "2d", 0.5, 0, 0.5]], "relaxed_in": "r²SCAN", "starting_structure": "a calculated one from the Alexandria database"}, "ground_state": {"method": "r²SCAN", "program": "dft", "energy_above_hull_meV_per_atom": 98, "magnetic_order": "ferrimagnetic"}, "notes_on_the_results": {"notes": ["By Löwdin's projections, Co1's d orbitals hold 7.88 electrons, and dxy + dx²−y² − (dxz + dyz)/2 − dz² is −0.02, with z along the axis of Vzz; Co2's d orbitals hold 7.92 electrons, and dxy + dx²−y² − (dxz + dyz)/2 − dz² is 0.00, with z along the axis of Vzz. These counts move charge from anions to cations, so they compare only between sites with like neighbours, and to about 0.03 electron. A positive imbalance makes Vzz more positive, but uneven p orbitals, which aren't counted, often outweigh it.", "At Y1, Y2, Y3, Te1 and Te2, a coarser mesh of k-points may change the gradient by up to a quarter, or by 0.04 × 10²¹ V/m² where it is small.", "Where the asymmetry is near 1, Vzz's sign and axis say little."]}, "run_times": {"this_property": ["r²SCAN single point with electric field gradients, 2 runs (18 atoms, spin-polarised): 47 s (192 k-points) and 7.4 min (500 k-points) on 16 vCPUs.", "r²SCAN single point (18 atoms, 192 k-points, spin-polarised): 2.7 min on 16 vCPUs (Intel Xeon).", "Together these used 2.9 vCPU-hours."]}}